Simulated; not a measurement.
{"formula": "KIn2AcBr6", "space_group": "R3", "property": "refractive index and optical absorption", "method": {"name": "r²SCAN+rVV10 by independent particles, moved to HSE06's gap, without excitons, local fields, phonons or spin–orbit coupling", "program": "dft", "known_error": "In our tests on 54 crystals with direct gaps over 1.2 eV, it missed the refractive index measured below the gap by 3% on average, while Abbe numbers were about a quarter too high, and absorption near the edge was often only half the measured."}, "notes": ["The onsets share the error of HSE06's gap. In our tests on 31 oxides and halides of Zn, Cd, Ga, In, Ge, Sn or Sb, HSE06's gap was nearly always narrower than the measured one, by 0.55 eV on average.", "Coordinates of k are in the reciprocal axes of the conventional cell.", "The remaining notes are on the crystal's structure and ground state.", "The gap of a halide in r²SCAN+rVV10 is typically 25 to 35% too narrow, by our tests."], "caution": "Some of these results are doubtful; see the notes after them.", "structure": {"cell": {"a": 8.392, "c": 18.939}, "sites": [["K", "3a", 0, 0, 0], ["In", "3a", 0, 0, 0.2292], ["In", "3a", 0, 0, 0.7436], ["Ac", "3a", 0, 0, 0.5176], ["Br", "9b", 0.0199, 0.4016, 0.7819], ["Br", "9b", 0.0008, 0.73, 0.6252]], "relaxed_in": "r²SCAN+rVV10", "starting_structure": "a calculated one from the Alexandria database"}, "values": {"refractive_index_at_long_wavelengths": 1.93, "electronic_permittivity": 3.73, "refractive_index_at_589_nm": 2.01, "refractive_index_at_589_nm_by_polarisation": {"across c": 2.02, "along c": 1.99}, "birefringence_at_long_wavelengths": 0.026, "birefringence_at_589_nm": 0.029, "abbe_number": 16, "onset_of_direct_absorption_at_1_per_μm_eV": 4.17, "onset_above_band_gap_eV": 0.2, "onset_of_direct_absorption_at_10_per_μm_eV": 4.21, "direct_absorption_at_589_nm_per_μm": 0, "efficiency_of_an_ideal_solar_cell_0.5_μm_thick_by_direct_absorption_percent": 0.0}, "ground_state": {"method": "r²SCAN+rVV10", "program": "dft", "energy_above_hull_meV_per_atom": 96, "magnetic_order": "none"}, "notes_on_the_results": {"notes": ["Every transition is moved up by 0.50 eV, which makes the least direct gap 4.17 eV, as in HSE06. The band gap in HSE06 is 3.98 eV, and without phonons nothing is absorbed between the two.", "The transition across r²SCAN+rVV10's least direct gap, at a point near k = (0.14, 0.3, 1), is weak: its Kane energy 2|p|²/m is 0.64 eV, as a mean over polarisations (0.88 across c and 0.17 along c). The first transition at that point whose mean Kane energy is 1 eV or more lies 0.19 eV higher. But absorption is strong just above that gap, so the transition across the least direct gap doesn't describe the edge.", "Up to 11 eV, the mean ε₂, smoothed by 0.1 eV, has peaks of 4.9 at 4.5 eV, 5.8 at 5.9 eV and 4.2 at 8.9 eV.", "Spin–orbit coupling, which is left out, narrows the least direct gap by 0.10 eV, and may move the onsets by as much.", "The remaining notes are on the crystal's structure and ground state.", "The crystal's relaxation moved far from the starting structure."]}, "run_times": {"this_property": ["HSE06 single point with band energies (10 atoms, 16 k-points, bands at 4 k-points): 26 s on 16 vCPUs (Intel Xeon).", "r²SCAN+rVV10 single point with independent-particle optics, 2 runs (10 atoms, 50 k-points): 75 s (1 k-point for the optics, 42 empty bands) and 8.6 min (77 empty bands, k·p interpolation between the k-points) on 4 vCPUs (Intel Xeon).", "Together these used 46 vCPU-minutes."]}}